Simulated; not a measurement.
{"material": "amorphous W₈₀Cu₁₅P₅", "nominal_atomic_percent": {"Cu": 15.0, "P": 5.0, "W": 80.0}, "how_its_cells_were_made": "The learned potential PET-MAD-S 1.6 cooled 6 melts of about 100 atoms (starting temperature 3200 to 3700 K) at 35 to 40 K/ps, with its pressure corrected to DFT's, to 45% of their starting temperature, and then to 300 K in a few ps. VASP, in r²SCAN at one k-point, without spin, then relaxed each glass's atoms and volume at 0 K. So fast a quench leaves more disorder than a real glass has, and the composition may really crystallise or unmix.", "cell": "Number 1 of 6. One cell's values scatter about the glass's.", "atoms_in_the_cell": {"Cu": 15, "P": 5, "W": 80}, "structure": {"method": "A learned potential's quench, relaxed in r²SCAN by VASP.", "cubic_cell_side_angstrom": 11.571, "positions_angstrom": {"Cu": [[5.22, 2.07, 1.66], [8.66, 8.06, 2.29], [1.74, 10.08, 2.86], [0.41, 4.93, 8.8], [11.55, 10.35, 1.14], [9.77, 6.44, 7.58], [2.66, 0.37, 4.22], [8.27, 6.26, 0.52], [10.88, 1.31, 1.11], [3.22, 11.24, 6.59], [2.61, 4.87, 5.0], [1.46, 0.85, 2.15], [0.49, 3.18, 7.15], [4.88, 9.33, 7.08], [4.48, 6.02, 3.88]], "P": [[3.97, 8.5, 5.14], [11.05, 9.75, 9.9], [8.02, 5.11, 7.91], [5.37, 3.85, 3.36], [9.11, 1.16, 3.35]], "W": [[8.4, 5.74, 3.33], [3.86, 8.53, 2.66], [6.5, 10.1, 9.18], [1.36, 9.95, 5.27], [1.88, 7.57, 4.43], [1.15, 7.95, 1.62], [3.06, 4.24, 10.46], [2.7, 2.05, 0.33], [7.22, 2.88, 7.1], [0.86, 0.15, 10.52], [2.8, 4.25, 7.7], [0.83, 3.6, 1.58], [2.41, 8.41, 7.32], [10.0, 3.91, 0.28], [8.91, 7.7, 5.25], [9.92, 1.99, 5.71], [4.23, 6.49, 6.59], [10.91, 8.82, 3.47], [5.57, 0.36, 7.44], [11.06, 1.02, 8.25], [5.52, 3.08, 11.0], [6.81, 0.52, 2.89], [9.68, 4.55, 5.76], [5.35, 10.48, 4.66], [10.12, 5.87, 10.2], [5.61, 5.16, 8.45], [10.19, 8.21, 0.02], [7.76, 4.22, 10.28], [0.88, 5.88, 11.27], [3.03, 2.89, 3.1], [2.34, 1.29, 8.65], [11.27, 8.14, 6.22], [7.47, 8.72, 11.51], [8.35, 10.07, 4.06], [5.67, 6.03, 11.04], [0.13, 7.54, 8.86], [0.65, 3.2, 4.51], [7.56, 0.7, 5.46], [7.55, 3.1, 4.2], [4.34, 0.61, 10.51], [2.04, 5.68, 2.55], [11.14, 11.52, 3.69], [0.81, 0.79, 6.05], [6.4, 7.89, 4.43], [7.02, 5.44, 5.64], [6.86, 7.51, 7.29], [0.8, 10.3, 7.93], [11.44, 5.8, 4.14], [9.71, 1.73, 10.39], [10.61, 6.05, 1.68], [4.88, 9.32, 0.01], [10.12, 10.56, 6.06], [4.94, 3.97, 5.78], [9.31, 9.02, 8.22], [4.83, 7.96, 9.27], [8.55, 0.42, 7.93], [9.01, 10.68, 1.58], [7.01, 4.31, 1.52], [9.01, 10.86, 10.52], [0.6, 2.92, 10.29], [10.0, 3.43, 2.98], [3.36, 7.11, 0.37], [4.77, 2.67, 8.47], [7.81, 7.05, 9.58], [8.15, 1.98, 1.1], [2.72, 6.42, 9.11], [9.74, 3.37, 8.39], [4.16, 4.54, 1.32], [1.72, 8.76, 10.44], [7.32, 9.91, 6.49], [6.04, 6.97, 1.89], [6.44, 9.57, 2.27], [6.57, 11.49, 0.22], [4.19, 11.4, 2.18], [3.43, 10.33, 9.05], [2.97, 2.31, 6.03], [2.62, 10.4, 0.5], [7.08, 1.5, 9.68], [5.01, 1.53, 4.53], [1.0, 5.94, 6.62]]}}, "density": {"method": "The volume that VASP's r²SCAN gave after the learned potential's quench.", "known_error": "Against 31 measured amorphous metals it was 3% high on average, and its root-mean-square error in a change was 9%.", "g_per_cm3": 17.0}, "resistivity": {"method": "Calculated by the Kubo–Greenwood formula, in r²SCAN without spin, by our plane-wave PAW DFT code, at 500 eV on a shifted 3×3×3 mesh. The formula's delta function is broadened to a half-width of 0.1 eV at 1/e of its height. The conductivity is averaged over the axes. The structure is VASP's relaxed one, with no thermal motion, so the temperature enters only by the Fermi function. Spin–orbit coupling, localisation beyond the cell, and a real sample's impurities, voids and surfaces are left out.", "known_error": "It narrowly missed our bar on 93 measured amorphous metals with under 40% of Mn, Fe and Co. It was about 10% low on average, and the root-mean-square error of the logarithm was 26% (32% among films), against 53% for one constant. By a split made afterwards, the 71 that are based on transition metals give 21% against 28%, with 83% of clearly different pairs in the right order, where our bar is 85%. All ten that measure over 300 µΩ cm came out at 0.4 to 0.7 of that. Only one of the 93 held nitrogen, and none was a boride or phosphide of an early transition metal.", "at_300_k_microohm_cm": 144.0, "at_other_broadenings_microohm_cm": {"0.05 eV": 151.0, "0.2 eV": 145.0, "0.4 eV": 142.0}, "notes_on_the_results": {"cautions": ["Among the checked alloys that were calculated at 100 to 200 µΩ cm, one constant did as well as this method (22%), so a small difference from another such alloy may not be real."]}}, "density_of_states": {"method": "Our sums over the same levels, in r²SCAN without spin, by our plane-wave PAW DFT code, each broadened by exp(−x²/s²) with s = 0.15 eV, and counting both spins.", "known_error": "It wasn't checked against measurements. A measured Sommerfeld coefficient is larger than the bare one, by the electrons' coupling to vibrations and spins.", "at_the_fermi_level_per_ev_and_atom": 0.62}, "run_times": ["r²SCAN ground state and Kubo–Greenwood sums in our DFT code (100 atoms): 319 s on 16 vCPUs (AMD EPYC)."]}